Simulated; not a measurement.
{"formula": "Li4CuNBr2", "space_group": "Immm", "property": "electric field gradients and quadrupole couplings", "method": {"name": "r²SCAN", "program": "dft", "known_error": "In our tests on 74 crystals, 83 quadrupole couplings of various elements lay typically 10% from the measured ones, and within 25% four times in five, though small ones can be far off."}, "notes": ["The gradients are for atoms at rest. Vzz is the tensor's principal value of largest size. A coupling is the size of eQVzz/h, for the isotope's tabulated quadrupole moment Q (Stone, IAEA, INDC(NDS)-0833, 2021).", "The remaining notes are on the crystal's structure and ground state.", "r²SCAN puts Cu's and Ag's filled d levels too high, so such a compound's gap is typically 0.6 to 1.1 eV too narrow, and can close."], "structure": {"cell": {"a": 3.676, "b": 6.277, "c": 11.928}, "sites": [["Li", "8l", 0, 0.2855, 0.3782], ["Cu", "2a", 0, 0, 0], ["N", "2b", 0, 0.5, 0.5], ["Br", "4j", 0.5, 0, 0.3204]], "relaxed_in": "r²SCAN", "starting_structure": "a calculated one, made by putting other elements into a structure from the Materials Project or the Crystallography Open Database and relaxing it with the learned potential PET-OMat"}, "values": {"sites": {"Li": {"Vzz_1e21_V_per_m2": -0.32, "asymmetry": 0.19, "isotope": "7Li", "quadrupole_coupling_size_MHz": 0.313, "highest_NQR_line_MHz": 0.157}, "Cu": {"Vzz_1e21_V_per_m2": -10.4, "asymmetry": 0.15, "Vzz_axis": "along a (towards a neighbouring N)", "isotope": "63Cu", "quadrupole_coupling_size_MHz": 55.4, "highest_NQR_line_MHz": 27.8}, "N": {"Vzz_1e21_V_per_m2": 3.15, "asymmetry": 0.22, "isotope": "14N", "quadrupole_coupling_size_MHz": 1.56, "highest_NQR_line_MHz": 1.25}, "Br": {"Vzz_1e21_V_per_m2": 3.67, "asymmetry": 0.57, "isotope": "79Br", "quadrupole_coupling_size_MHz": 27.4, "highest_NQR_line_MHz": 14.4}}}, "ground_state": {"method": "r²SCAN", "program": "dft", "energy_above_hull_meV_per_atom": 20, "magnetic_order": "none"}, "notes_on_the_results": {"notes": ["By Löwdin's projections, Cu's d orbitals hold 9.66 electrons, and dxy + dx²−y² − (dxz + dyz)/2 − dz² is +0.30, with z along the axis of Vzz. These counts move charge from anions to cations, so they compare only between sites with like neighbours, and to about 0.03 electron. A positive imbalance makes Vzz more positive, but uneven p orbitals, which aren't counted, often outweigh it."]}, "run_times": {"this_property": ["r²SCAN single point with electric field gradients (8 atoms, 300 k-points): 11 s on 4 vCPUs (Intel Xeon).", "r²SCAN single point (8 atoms, 300 k-points): 19 s on 4 vCPUs (Intel Xeon).", "Together these used 2.0 vCPU-minutes."]}}